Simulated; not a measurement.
{"formula": "CaNi2(VO)2(PO4)4", "space_group": "Pmc2_1", "property": "Bader charges", "method": {"name": "r²SCAN+U (U = 2.4 eV on Ni and 1 eV on V), with Bader's analysis of the density", "program": "our DFT code", "known_error": "In our tests on over 100 crystals, our DFT code's and VASP's mean charges of an element differed by 0.01 e in the median, and by about 0.3 e at most, in perchlorates, where our DFT code's match a calculation with all the electrons."}, "notes": ["Sites are numbered by element in the order of the structure's list, and are given only where an element's atoms differ by 0.05 e or more.", "A Bader charge is not an oxidation state: in a salt it's usually smaller, and in an alloy it also counts how the atoms share the space.", "Our own script averages the atoms' charges, and gives any maximum of the density on a bond between two like atoms of a non-metal or metalloid to those atoms.", "The remaining notes are on the crystal's structure and ground state.", "In our tests on oxides of divalent Mn or Ni, the gap in r²SCAN with a U was mostly too narrow, by up to 1.8 eV.", "r²SCAN+U can choose the wrong magnetic order, or give one to a crystal that really has none."], "caution": "The crystal's structure or ground state is in some doubt; see the notes after the results.", "values": {"mean_charges_e": {"Ca": 1.68, "Ni": 1.44, "V": 2.42, "P": 3.88, "O": -1.39}, "charges_of_unlike_sites_e": {"O1": -1.51, "O2": -1.5, "O3": -1.45, "O4": -0.93, "O5": -1.27, "O6": -1.31, "O7": -0.91, "O8": -1.36, "O9": -1.44, "O10": -1.48, "O11": -1.47, "O12": -1.48, "O13": -1.53, "O14": -1.41}, "mean_basin_volumes_Å3": {"Ca": 12.9, "Ni": 8.8, "V": 6.3, "P": 2.8, "O": 15.3}}, "structure": {"cell": {"a": 6.307, "b": 7.772, "c": 13.703}, "sites": [["Ca", "2a", 0, 0.0893, 0.0037], ["Ni", "4c", 0.2532, 0.2577, 0.2197], ["V", "2a", 0, 0.4089, 0.6015], ["V", "2b", 0.5, 0.0895, 0.8324], ["P", "2a", 0, 0.0912, 0.7718], ["P", "2a", 0, 0.3299, 0.4122], ["P", "2b", 0.5, 0.1783, 0.0163], ["P", "2b", 0.5, 0.4, 0.661], ["O", "2a", 0, 0.077, 0.2133], ["O", "2a", 0, 0.2001, 0.4993], ["O", "2a", 0, 0.245, 0.7045], ["O", "2a", 0, 0.4104, 0.1662], ["O", "2a", 0, 0.4988, 0.9792], ["O", "2b", 0.5, 0.0004, 0.4587], ["O", "2b", 0.5, 0.0899, 0.2668], ["O", "2b", 0.5, 0.2481, 0.7344], ["O", "2b", 0.5, 0.2976, 0.9282], ["O", "2b", 0.5, 0.4257, 0.2117], ["O", "4c", 0.1894, 0.0983, 0.8435], ["O", "4c", 0.2014, 0.3229, 0.3541], ["O", "4c", 0.3002, 0.186, 0.0786], ["O", "4c", 0.3005, 0.3823, 0.5985]], "relaxed_in": "r²SCAN+U (U = 2.4 eV on Ni and 1 eV on V)", "starting_structure": "a calculated one from the Materials Project"}, "ground_state": {"method": "r²SCAN+U", "program": "our DFT code", "energy_above_hull_meV_per_atom": 46, "magnetic_order": "ferromagnetic", "kind_of_order_is_decided_in_this_method": false}, "notes_on_the_results": {"notes": ["The remaining notes are on the crystal's structure and ground state.", "The magnetic order is undecided, since the lowest states are too close to rank with confidence.", "The gap depends on the order: in r²SCAN+U and on the same k-points, another state, with opposed spins and no net moment, has a gap that is 0.05 eV wider."]}, "run_times": {"this_property": ["Our DFT code, r²SCAN+U single point with Bader charges (54 atoms, 64 k-points, spin-polarised): 4.7 min on 16 vCPUs (AMD EPYC)."]}}